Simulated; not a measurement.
{"formula": "ZrNbCo", "space_group": "Fddd", "property": "optical response and colour of a metal", "method": {"name": "r²SCAN", "program": "dft", "known_error": "In our tests on 21 metals, its reflectance near 633 nm missed the measured one by 4 percentage points in the median, but by 19 to 28 in copper, TiN and AuAl₂, and in an earlier test by 38 in VN."}, "notes": ["The spectrum is that of independent particles, without local fields or spin–orbit coupling. The free electrons' damping isn't calculated, but taken as 0.1 eV. The transitions between bands are smeared by 0.1 eV, and their lifetimes, which would smooth peaks and dips, are left out.", "A reflectance is a flat surface's at normal incidence, and the colour is that of its mirror reflection in daylight. They and ε are means over polarisations. The film is free-standing and has that mean ε, and the sunlight is AM1.5G. The sphere is far smaller than the wavelength, and a value for a range is a mean over photon energy. The dip is the lowest clear local minimum from 390 to 750 nm, and its place is only rough.", "The lowest plasmon is taken as the first energy at which ε₁ rises through zero with an ε₂ under 2, or under 5 if that zero is sharp. The strongest peak of energy loss can lie far higher. Over 8 eV ε₁ often grazes zero, so the plasmon can be many eV wide, and another zero could have counted. Its energy hasn't been tested against measurement.", "The remaining notes are on the crystal's structure and ground state.", "r²SCAN puts the magnetic metals Cr, Fe and Co too low in energy beside many of their compounds, so one that has been made can seem unstable, most of all where that element is among its competing phases."], "structure": {"origin_choice": 2, "cell": {"a": 4.96, "b": 8.957, "c": 17.947}, "sites": [["Zr", "16f", 0.125, 0.2911, 0.125], ["Nb", "16g", 0.125, 0.125, 0.5442], ["Co", "16g", 0.125, 0.125, 0.0006]], "relaxed_in": "r²SCAN", "starting_structure": "a calculated one from the Alexandria database"}, "values": {"unscreened_plasma_energy_of_free_electrons_eV": 2.79, "least_unscreened_plasma_energy_over_polarisations_eV": 2.45, "polarisation_of_plasmon_and_onset": "along a", "lowest_plasmon_eV": 10.23, "interband_onset_eV": null, "reflectance_percent": {"450 nm": 57, "550 nm": 58, "633 nm": 60, "650 nm": 62}, "permittivity_at_633_nm": {"ε1": -3.9, "ε2": 26}, "dip_in_reflectance": {"wavelength_nm": 420, "reflectance_percent": 55}, "interband_ε2": {"0.5 eV": 123, "0.75 eV": 81, "1 eV": 69, "1.25 eV": 47, "1.5 eV": 36, "2 eV": 25, "3 eV": 20, "5 eV": 11}, "plasmonic_quality_−ε1/ε2_at_633_nm": 0.15, "colour_CIELAB": {"L*": 81, "a*": 0, "b*": 2, "C*": 2}, "sunlight_absorbed_by_an_opaque_piece_percent": 35, "daylight_through_a_10_nm_film_percent": 17, "width_of_hyperbolic_range_eV": 0.0, "absorption_of_a_small_sphere_in_water_um2_per_um3": {"400 to 700 nm": 12, "700 to 1350 nm": 3.5}, "mean_interband_ε2_from_800_to_2500_nm": 66}, "ground_state": {"method": "r²SCAN", "program": "dft", "energy_above_hull_meV_per_atom": 117, "magnetic_order": "none"}, "notes_on_the_results": {"notes": ["The free electrons' plasma energy is 2.79 eV (3.0 along a, 2.4 along b and 2.9 along c). The plasmon is given for light polarised along a, where the crystal conducts best. That polarisation's ε₁ first rises through zero at 0.69 eV, but with an ε₂ of 82 that is too damped to count as a plasmon. The lowest zero that is sharp, or has little loss, is the plasmon at 10.23 eV.", "For light polarised along a, the ε₂ of the transitions between bands is already over 1 at 0.3 eV, the lowest energy that is looked at, so no onset is given. A clear window, in which it stays under 1 just above the plasmon, is looked for only where the plasmon lies under 5 eV.", "At 633 nm, depending on the polarisation, it reflects 62% along a, 60% along b and 60% along c, a contrast of 2 points.", "The absorption of a small sphere of it in water has no strong, clear peak between 0.5 and 5 eV, but rises to 48 μm² per μm³ by 5 eV. The sphere's plasmon needs ε₁ near −3.5 and a small ε₂.", "From 0.65 eV to 0.90 eV, ε₁ is negative for one polarisation and positive for another, and that is the widest of several such stretches. But to count as hyperbolic it has to be larger in size than ε₂ in both, and no such range is 0.05 eV wide. Within that stretch it comes nearest at 0.72 eV, where ε is 2.1 + 80i along a, 5.9 + 89i along b and −12 + 82i along c.", "The remaining notes are on the crystal's structure and ground state.", "Another structure of this formula, one from Alexandria in space group Fmmm, lies 11 meV per atom below the crystal."]}, "run_times": {"this_property": ["r²SCAN single point with independent-particle optics (12 atoms, 320 k-points, 160-point k-mesh for the optics, 206 bands, k·p interpolation between the k-points): 4.5 min on 4 vCPUs (Intel Xeon)."]}}